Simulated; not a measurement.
{"formula": "CaY2Pt2", "space_group": "P4/mbm", "property": "Bader charges", "method": {"name": "r²SCAN, with Bader's analysis of the density", "program": "our DFT code", "known_error": "In our tests on over 100 crystals, our DFT code's and VASP's mean charges of an element differed by 0.01 e in the median, and by about 0.3 e at most, in perchlorates, where our DFT code's match a calculation with all the electrons."}, "notes": ["A Bader charge is not an oxidation state: in a salt it's usually smaller, and in an alloy it also counts how the atoms share the space.", "Our own script averages the atoms' charges, and gives any maximum of the density on a bond between two like atoms of a non-metal or metalloid to those atoms.", "Electrons between the atoms, as in an electride, count as an atom's unless the density has a maximum there.", "The values leave out spin–orbit coupling."], "values": {"mean_charges_e": {"Ca": 1.11, "Y": 1.64, "Pt": -2.2}, "mean_basin_volumes_Å3": {"Ca": 16.6, "Y": 16.8, "Pt": 34.5}}, "structure": {"cell": {"a": 7.845, "c": 3.878}, "sites": [["Ca", "2a", 0, 0, 0], ["Y", "4h", 0.1558, 0.6558, 0.5], ["Pt", "4g", 0.3622, 0.8622, 0]], "relaxed_in": "r²SCAN", "starting_structure": "a calculated one from the Alexandria database"}, "ground_state": {"method": "r²SCAN", "program": "our DFT code", "energy_above_hull_meV_per_atom": 40, "magnetic_order": "none"}, "run_times": {"this_property": ["Our DFT code, r²SCAN single point with Bader charges (10 atoms, 400 k-points): 27 s on 4 vCPUs (Intel Xeon)."]}}